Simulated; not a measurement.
{"material": "amorphous SiO₂/largely crystalline HfO₂ with an oxide layer of 50% Sr and 50% V", "family": "dipole layers between amorphous silica and largely crystalline hafnia", "design": {"dopant": "V", "codopant": "Sr", "share": 50}, "added_cations_1e14_per_cm2": {"Sr": 3.63, "V": 3.63}, "method": "Learned potentials made this structure. NEP89 quenched the two films, and PET-MAD relaxed them, and then, with every mass set to 25 u, melted the middle of the stack at 5000 K, held it at 3200 K for 4.5 ps, cooled it to 1400 K in 9 ps and then to 100 K, and relaxed it. r²SCAN at 500 eV (PAW, Γ point, dipole correction) then relaxed it for up to 12 steps, towards 0.12 eV/Å. Atoms tagged 0 stayed where the potentials put them, and those tagged 2 moved as one body. The undoped stacks' and crystalline oxides' values were calculated beforehand in the DFT code, with the same PAW files. A threshold shift is the vacuum step of a blank, which is the same stack with a layer of HfO₂, less this stack's.", "check_against_measurements": "This method missed its check: for six elements, differences between mean shifts were 0.32 V off, where 0.25 was allowed and predicting no change gives 0.44. That supports a large change's direction, and not its size. The other quantities are unchecked. Measured with Sr alone, in other stacks: the most negative of five caps of unknown dose (Kirsch et al., Applied Physics Letters, 2008), whose shifts were 0.25 to 0.6 V in size (Sivasubramani et al., VLSI Symposium 2007). No measured shift was compared for V.", "limits": "There is no silicon channel, gate metal or fixed charge, and the layer was put at the interface by hand. The potentials have no explicit long-range electrostatics. PET-MAD's energies favour large dipoles more than r²SCAN's do, so it probably exaggerates differences between layers. The slab's free faces can set its gap. The melt's height is fixed by an assumed volume for each oxide, which the added thickness mostly repeats.", "note": "This is one small glass. Its step scatters from glass to glass by 0.6 to 1.2 V, depending on the layer, so only the mean of many is a prediction. A state's shares are as the DFT code divides it among the atoms, and another division would give other shares.", "zero_of_the_shifts": "The blank only adds HfO₂ to HfO₂, which should shift nothing, yet its vacuum step lies 0.26 ± 0.05 V from that of the stack with no layer, for an unknown cause. So the zero of these shifts is unsure by about that much, and those from the blank were mostly more negative than the measured ones.", "threshold_shift_of_all_cells_V": {"mean": -0.648, "standard_error": 0.08, "cells": 126, "mean_from_the_stack_with_no_layer": -0.387}, "r2SCAN": {"vacuum_step_hafnia_less_silica_eV": -1.168, "slab_gap_eV": 2.013, "highest_filled_state_shares": {"O": 0.95, "Si": 0.03, "Hf": 0.0, "Sr": 0.0, "V": 0.01}, "lowest_empty_state_shares": {"O": 0.25, "Si": 0.0, "Hf": 0.03, "Sr": 0.0, "V": 0.71}, "threshold_shift_V": -0.687, "largest_force_left_eV_per_angstrom": 0.358, "dopants": {"Sr": {"effective_coordination_number": 5.51, "oxygen_bond_angstrom": 2.602, "share_of_its_oxygens_on_Si": 0.24, "share_of_its_oxygens_on_Hf": 0.47}, "V": {"effective_coordination_number": 3.82, "oxygen_bond_angstrom": 1.729, "share_of_its_oxygens_on_Si": 0.25, "share_of_its_oxygens_on_Hf": 0.44}}, "Si_O_Si_bridges": 44, "oxygens_on_one_Si": 8, "O_O_bonds": 0}, "structure_from_the_learned_potentials": {"cell_angstrom": [10.5, 10.5, 30.0], "elements": "O O O O O O O O O O Si O O Si O Si O Si Si Si O O Si O Si Si O O O O O O O O O Si Si Si Si O O O O Si Si Si Si O O O O O O Si O Si Si Si O Si Si O O O Si O O O O O O O Hf O O Hf O O O Hf Hf O Hf O Hf Hf Hf Hf O Hf O O Hf O O O Hf Hf Hf O O O O O O O O O O O O Hf Hf O Hf Hf O O O Hf O O Hf O O O O O Hf O O O O O O Hf O O Hf O O O O Hf O O O Sr O Sr O O O O O V V O Sr V V O O O O Sr", "tags": "0000001010011001100101110011100000010111111100110101001010111010101111111112112222111122112121221122222111122212112212111111212121221221221122221111111111111111111111", "positions_angstrom": [[5.554, 1.892, 6.441], [6.562, 4.452, 5.933], [10.26, 9.547, 7.879], [0.335, 1.472, 8.997], [4.855, 10.169, 7.806], [3.696, 0.195, 5.465], [9.52, 4.616, 11.69], [0.95, 10.071, 5.552], [0.833, 9.488, 13.258], [6.982, 8.707, 7.907], [5.445, 3.518, 6.735], [9.574, 5.728, 16.201], [4.923, 1.097, 11.504], [2.313, 3.588, 6.369], [0.058, 5.784, 8.144], [3.608, 7.079, 9.883], [2.274, 5.176, 12.664], [0.138, 5.9, 6.53], [1.889, 1.726, 8.601], [4.374, 7.915, 12.719], [4.656, 7.613, 8.711], [2.133, 7.056, 9.193], [9.946, 7.228, 16.555], [7.894, 3.716, 9.879], [2.177, 0.62, 5.925], [10.296, 10.442, 9.207], [7.058, 4.553, 12.38], [2.299, 0.758, 12.081], [8.124, 2.236, 11.885], [8.821, 9.131, 5.848], [3.919, 3.954, 6.277], [5.776, 3.847, 8.325], [0.394, 7.495, 6.18], [2.238, 0.575, 7.533], [6.264, 9.827, 5.665], [5.808, 10.233, 11.608], [7.304, 8.705, 6.293], [3.408, 1.616, 11.256], [0.873, 6.072, 9.508], [1.766, 5.382, 15.381], [8.83, 0.24, 9.902], [6.42, 5.818, 10.225], [3.597, 7.972, 11.255], [2.728, 4.63, 11.212], [7.601, 5.665, 6.375], [6.919, 4.729, 9.129], [8.601, 0.758, 11.444], [5.128, 9.381, 12.802], [7.612, 5.646, 7.998], [3.832, 5.556, 10.449], [9.173, 5.46, 5.929], [10.051, 0.773, 12.145], [2.057, 3.175, 7.916], [10.387, 9.056, 6.336], [0.75, 9.801, 10.41], [5.102, 0.3, 6.321], [6.727, 6.064, 11.796], [5.566, 8.991, 8.671], [1.439, 4.699, 10.204], [0.912, 10.411, 11.935], [8.183, 3.751, 11.472], [7.103, 7.134, 5.838], [5.534, 6.769, 12.556], [1.957, 2.213, 5.503], [9.633, 6.244, 11.89], [1.336, 4.87, 6.019], [5.797, 9.47, 10.185], [8.133, 6.88, 11.956], [3.356, 3.191, 11.544], [10.4, 6.81, 10.584], [3.0, 1.474, 9.714], [7.36, 10.402, 12.022], [7.891, 1.016, 16.686], [6.53, 1.562, 18.671], [8.03, 7.023, 20.936], [1.324, 7.185, 23.003], [0.924, 7.459, 17.204], [8.369, 4.528, 20.573], [8.323, 5.82, 24.478], [10.074, 4.52, 24.107], [4.826, 1.936, 23.006], [4.826, 5.817, 24.475], [10.291, 5.13, 20.46], [8.302, 1.81, 20.827], [6.676, 8.103, 16.904], [8.548, 8.228, 19.495], [6.572, 9.769, 24.105], [6.576, 4.524, 24.106], [6.418, 6.853, 18.782], [6.626, 0.313, 20.354], [6.572, 8.296, 22.713], [10.45, 9.208, 19.554], [1.323, 1.934, 23.007], [1.894, 4.433, 20.415], [1.322, 8.625, 24.528], [8.321, 0.567, 24.482], [4.753, 8.206, 19.302], [9.934, 0.524, 20.317], [10.071, 9.771, 24.106], [3.074, 3.046, 22.721], [10.074, 3.046, 22.719], [8.32, 8.626, 24.525], [4.827, 3.376, 24.532], [9.423, 0.519, 15.4], [1.448, 6.835, 20.93], [4.834, 6.924, 20.919], [10.246, 3.654, 19.092], [4.82, 0.567, 24.477], [10.074, 8.296, 22.716], [3.073, 8.298, 22.715], [3.612, 7.799, 14.092], [8.323, 7.184, 23.0], [4.912, 2.852, 18.971], [10.411, 6.447, 13.285], [4.822, 7.185, 23.001], [3.075, 4.52, 24.108], [1.289, 1.265, 20.773], [1.324, 5.816, 24.476], [4.888, 9.772, 20.583], [6.566, 5.587, 20.341], [4.644, 8.304, 17.268], [9.931, 8.276, 15.262], [1.337, 7.796, 19.101], [4.522, 4.5, 20.31], [8.324, 3.377, 24.532], [6.732, 9.248, 18.948], [10.071, 5.768, 22.52], [6.378, 2.157, 15.794], [8.324, 1.934, 23.007], [4.892, 1.78, 20.847], [1.323, 3.374, 24.535], [3.066, 0.518, 22.521], [9.08, 0.957, 18.496], [3.074, 5.769, 22.521], [10.069, 0.518, 22.522], [3.164, 0.488, 20.323], [4.823, 8.625, 24.529], [6.571, 0.519, 22.521], [8.316, 3.018, 19.041], [2.79, 9.186, 19.382], [1.32, 0.566, 24.48], [6.575, 5.769, 22.518], [6.576, 3.047, 22.718], [3.072, 9.772, 24.106], [8.346, 9.772, 20.807], [4.997, 4.216, 14.669], [8.52, 3.001, 16.985], [0.407, 3.661, 16.708], [3.136, 6.518, 19.04], [3.963, 9.927, 15.382], [6.764, 9.936, 16.142], [6.591, 4.108, 18.908], [0.169, 3.77, 14.156], [3.645, 1.818, 15.15], [1.415, 10.048, 15.848], [3.118, 5.55, 20.541], [4.796, 2.901, 15.666], [8.724, 7.989, 17.425], [7.578, 4.616, 15.231], [0.122, 9.814, 14.909], [1.01, 5.157, 13.923], [6.455, 6.677, 15.676], [3.44, 1.513, 18.699], [4.301, 3.679, 17.201], [10.016, 6.628, 19.258], [4.025, 6.164, 15.908]]}, "structure_after_r2SCAN": {"cell_angstrom": [10.5, 10.5, 30.0], "elements": "O O O O O O O O O O Si O O Si O Si O Si Si Si O O Si O Si Si O O O O O O O O O Si Si Si Si O O O O Si Si Si Si O O O O O O Si O Si Si Si O Si Si O O O Si O O O O O O O Hf O O Hf O O O Hf Hf O Hf O Hf Hf Hf Hf O Hf O O Hf O O O Hf Hf Hf O O O O O O O O O O O O Hf Hf O Hf Hf O O O Hf O O Hf O O O O O Hf O O O O O O Hf O O Hf O O O O Hf O O O Sr O Sr O O O O O V V O Sr V V O O O O Sr", "tags": "0000001010011001100101110011100000010111111100110101001010111010101111111112112222111122112121221122222111122212112212111111212121221221221122221111111111111111111111", "positions_angstrom": [[5.554, 1.892, 6.441], [6.562, 4.452, 5.933], [10.26, 9.547, 7.879], [0.335, 1.472, 8.997], [4.855, 10.169, 7.806], [3.696, 0.195, 5.465], [9.583, 4.527, 11.472], [0.95, 10.071, 5.552], [1.265, 9.22, 13.075], [6.982, 8.707, 7.907], [5.445, 3.518, 6.735], [10.292, 5.154, 15.575], [4.838, 0.993, 11.552], [2.313, 3.588, 6.369], [0.058, 5.784, 8.144], [3.632, 7.038, 9.868], [2.405, 5.118, 12.696], [0.138, 5.9, 6.53], [1.889, 1.726, 8.601], [4.444, 7.782, 12.706], [4.656, 7.613, 8.711], [2.157, 7.039, 9.185], [10.589, 6.606, 16.183], [7.84, 3.595, 9.794], [2.177, 0.62, 5.925], [10.296, 10.442, 9.207], [7.17, 4.393, 12.315], [2.162, 0.88, 12.042], [8.419, 2.166, 11.866], [8.821, 9.131, 5.848], [3.919, 3.954, 6.277], [5.776, 3.847, 8.325], [0.394, 7.495, 6.18], [2.238, 0.575, 7.533], [6.264, 9.827, 5.665], [5.776, 10.178, 11.625], [7.304, 8.705, 6.293], [3.375, 1.605, 11.245], [0.897, 6.056, 9.506], [2.232, 4.378, 15.244], [8.85, 0.171, 9.939], [6.525, 5.802, 10.27], [3.652, 7.891, 11.267], [2.787, 4.622, 11.211], [7.601, 5.665, 6.375], [6.919, 4.729, 9.129], [8.637, 0.613, 11.495], [5.196, 9.24, 12.804], [7.612, 5.646, 7.998], [3.894, 5.518, 10.405], [9.173, 5.46, 5.929], [9.993, 0.302, 12.29], [2.057, 3.175, 7.916], [10.387, 9.056, 6.336], [0.821, 9.785, 10.331], [5.102, 0.3, 6.321], [6.852, 5.951, 11.855], [5.566, 8.991, 8.671], [1.49, 4.698, 10.21], [0.978, 10.279, 11.881], [8.272, 3.639, 11.339], [7.103, 7.134, 5.838], [5.602, 6.611, 12.587], [1.957, 2.213, 5.503], [9.757, 6.105, 11.888], [1.336, 4.87, 6.019], [5.82, 9.455, 10.186], [8.253, 6.748, 12.074], [3.436, 3.178, 11.493], [10.439, 6.8, 10.59], [3.01, 1.45, 9.694], [7.301, 10.44, 12.068], [8.302, 0.265, 16.452], [7.194, 0.679, 18.354], [8.68, 6.125, 20.589], [1.968, 6.268, 22.658], [1.562, 6.757, 16.846], [9.038, 3.655, 20.228], [8.967, 4.902, 24.133], [10.718, 3.603, 23.762], [5.47, 1.019, 22.66], [5.47, 4.9, 24.13], [10.946, 4.272, 20.082], [8.944, 0.925, 20.487], [7.248, 7.261, 16.55], [9.168, 7.339, 19.157], [7.216, 8.852, 23.76], [7.22, 3.606, 23.76], [7.061, 5.979, 18.448], [7.264, -0.585, 20.031], [7.216, 7.379, 22.368], [11.073, 8.336, 19.189], [1.967, 1.017, 22.662], [2.515, 3.521, 20.085], [1.966, 7.708, 24.183], [8.966, -0.35, 24.137], [5.387, 7.312, 18.998], [10.575, -0.356, 19.953], [10.716, 8.854, 23.76], [3.719, 2.129, 22.376], [10.718, 2.129, 22.374], [8.965, 7.709, 24.18], [5.471, 2.459, 24.187], [9.955, 0.058, 15.172], [2.059, 5.928, 20.584], [5.48, 6.012, 20.578], [10.896, 2.836, 18.652], [5.464, -0.35, 24.132], [10.718, 7.379, 22.37], [3.718, 7.38, 22.37], [3.76, 7.587, 14.116], [8.967, 6.267, 22.655], [5.55, 1.983, 18.655], [10.6, 6.084, 13.23], [5.467, 6.268, 22.656], [3.719, 3.603, 23.762], [1.946, 0.365, 20.398], [1.968, 4.898, 24.131], [5.525, 8.874, 20.277], [7.2, 4.71, 20.011], [5.251, 7.478, 16.975], [10.538, 7.848, 15.1], [1.97, 6.923, 18.769], [5.135, 3.599, 20.006], [8.968, 2.46, 24.187], [7.356, 8.377, 18.624], [10.715, 4.85, 22.175], [6.588, 1.231, 15.686], [8.968, 1.017, 22.662], [5.513, 0.898, 20.493], [1.967, 2.457, 24.19], [3.71, -0.399, 22.176], [9.74, 0.169, 18.142], [3.718, 4.852, 22.176], [10.713, -0.399, 22.177], [3.821, -0.409, 19.967], [5.467, 7.708, 24.184], [7.215, -0.398, 22.176], [8.981, 2.183, 18.721], [3.418, 8.302, 19.077], [1.965, -0.351, 24.134], [7.219, 4.852, 22.173], [7.22, 2.13, 22.373], [3.716, 8.855, 23.761], [8.99, 8.891, 20.454], [5.525, 3.509, 14.477], [8.98, 2.246, 16.639], [1.019, 2.34, 16.198], [3.753, 5.642, 18.719], [4.476, 9.496, 15.566], [7.402, 9.103, 15.84], [7.208, 3.213, 18.627], [0.386, 3.244, 13.795], [3.838, 1.34, 15.013], [1.931, 9.757, 15.735], [3.734, 4.643, 20.202], [5.154, 2.245, 15.491], [9.295, 7.083, 17.093], [8.126, 3.873, 14.847], [0.675, 9.398, 14.76], [1.142, 4.685, 13.989], [6.985, 5.901, 15.27], [4.223, 0.49, 18.269], [4.784, 2.971, 17.058], [10.66, 5.766, 18.877], [4.415, 5.589, 15.323]]}, "run_times": ["melt and quench of 2 cells with the learned potential PET-MAD, 64 runs (166 atoms): 2,007 to 5,670 s each on 4 vCPUs (AMD EPYC, Intel Xeon).", "r²SCAN relaxation, 128 runs (166 atoms): 115 to 1,144 s each on 16 vCPUs (AMD EPYC, Intel Xeon).", "HSE06 single point, 4 runs (166 atoms): 723 to 1,045 s each on 16 vCPUs (AMD EPYC, Intel Xeon)."]}